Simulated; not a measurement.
{"formula": "SiH4Se", "space_group": "Amm2", "property": "spin–orbit splittings at the band edges", "method": {"name": "r²SCAN with spin–orbit coupling", "program": "dft", "known_error": "In our tests on 11 semiconductors with no atom heavier than tellurium, r²SCAN's split-off energies were typically 5% under the measured ones (in Carrier and Wei, arXiv:cond-mat/0403409), while its gaps are usually too narrow, and its spin splittings have had only one test against measurement (Sakano et al., arXiv:1205.3005)."}, "notes": ["The bands, and so the gap, were made self-consistent with spin–orbit coupling, with no atom moved.", "Coordinates of k are in the reciprocal axes of the conventional cell.", "The remaining notes are on the crystal's structure and ground state.", "The gap in r²SCAN+rVV10 is typically 20 to 30% too narrow, by our tests."], "values": {"r²SCAN_gap_without_the_coupling_eV": 3.48, "r²SCAN_gap_with_the_coupling_eV": 3.47, "valence_top_at": "zone-boundary point k = (0, 0, 1)", "conduction_bottom_at": "zone-boundary point k = (0, 0, 1)", "valence_spin_splitting_meV": 0, "valence_spin_splitting_coefficient_α_eV_Å": "under 0.05", "conduction_spin_splitting_meV": 0, "conduction_spin_splitting_coefficient_α_eV_Å": 0.21}, "structure": {"cell": {"a": 3.48, "b": 6.986, "c": 7.82}, "sites": [["Si", "2a", 0, 0, 0], ["H", "4d", 0, 0.1744, 0.1078], ["H", "4e", 0.5, 0.0535, 0.3678], ["Se", "2b", 0.5, 0, 0.8114]], "relaxed_in": "r²SCAN+rVV10", "starting_structure": "a calculated one from the Alexandria database"}, "ground_state": {"method": "r²SCAN+rVV10", "program": "dft", "energy_above_hull_meV_per_atom": 18, "magnetic_order": "none"}, "notes_on_the_results": {"notes": ["Without the coupling, neither edge is a threefold level that lies clear of the other bands, so no split-off energy is given.", "Spins at the valence edge: the band's two branches lie within 1 meV of each other. Near the zone-boundary point k = (0, 0, 1) they have no splitting that is linear in k, or one with a coefficient under 0.05 eV Å. The fit gives about 0.010, which is too small to be resolved here.", "Spins at the conduction edge: the band's two branches lie within 1 meV of each other. Near the zone-boundary point k = (0, 0, 1) they part by 2αk, with a linear coefficient α of 0.21 eV Å along [1 0 0] and next to nothing across it. The spins keep mostly to one axis, along [0 1 0]. Their component along it makes up 98% of their squared length, with each direction of k weighted by its splitting squared. Rashba's pattern makes up 66% of the spins' squared length, with the same weights."]}, "run_times": {"this_property": ["r²SCAN single point, 2 runs (6 atoms): 2 s (120 k-points) and 4 s (384 k-points) on 4 vCPUs (AMD EPYC).", "r²SCAN single point with band energies, 2 runs (6 atoms, 120 k-points): 3 s (bands at 4 k-points) and 6 s (bands at 121 k-points) on 4 vCPUs (AMD EPYC).", "r²SCAN+SOC single point with band energies (6 atoms, 120 k-points, with a search for the band edges over many further k-points): 5 s on 16 vCPUs (AMD EPYC).", "Together these used 2.3 vCPU-minutes."]}}